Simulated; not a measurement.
{"material": "amorphous Co₇₅Ti₁₄B₁₁", "nominal_atomic_percent": {"B": 11.0, "Co": 75.0, "Ti": 14.0}, "how_its_cells_were_made": "The learned potential PET-OMat-S 1.0 cooled 4 melts of about 100 atoms (starting temperature 2600 to 2900 K) at 73 to 79 K/ps, with its pressure corrected to DFT's, to 45% of their starting temperature, and then to 300 K in a few ps. VASP, in r²SCAN at one k-point, with collinear spin from a ferromagnetic start, then relaxed each glass's atoms and volume at 0 K. So fast a quench leaves more disorder than a real glass has, and the composition may really crystallise or unmix.", "cell": "Number 1 of 4. One cell's values scatter about the glass's.", "atoms_in_the_cell": {"B": 11, "Co": 75, "Ti": 14}, "structure": {"method": "A learned potential's quench, relaxed in r²SCAN by VASP.", "cubic_cell_side_angstrom": 10.318, "positions_angstrom": {"B": [[4.71, 0.94, 3.34], [1.89, 10.15, 3.72], [10.23, 7.74, 7.96], [9.12, 5.11, 10.26], [9.64, 4.37, 3.49], [5.93, 1.6, 6.6], [4.13, 1.3, 6.67], [9.95, 6.45, 0.78], [0.58, 1.62, 9.13], [3.24, 7.42, 2.22], [8.5, 7.0, 4.76]], "Co": [[7.49, 7.68, 3.18], [7.02, 10.16, 7.47], [2.62, 8.92, 5.28], [7.14, 8.57, 0.9], [3.11, 6.57, 4.1], [6.46, 1.31, 1.99], [5.42, 6.94, 2.52], [4.51, 8.36, 0.92], [4.69, 3.11, 7.7], [3.17, 9.38, 9.46], [5.14, 4.95, 3.86], [2.7, 1.32, 2.64], [4.47, 2.89, 2.14], [7.2, 4.82, 9.64], [9.37, 5.31, 5.37], [8.7, 9.05, 8.86], [1.89, 1.0, 0.21], [3.62, 9.29, 3.14], [6.69, 6.35, 5.64], [8.18, 1.51, 6.36], [4.75, 2.37, 4.94], [7.64, 5.18, 3.58], [6.9, 7.34, 8.2], [10.0, 10.17, 0.11], [1.96, 7.42, 7.96], [5.77, 9.17, 9.3], [2.68, 1.29, 8.16], [5.53, 5.46, 7.75], [7.28, 8.88, 5.28], [0.28, 0.19, 2.4], [0.67, 7.95, 9.89], [5.91, 9.44, 2.94], [9.42, 8.84, 4.22], [5.12, 0.93, 8.58], [9.09, 1.14, 8.51], [8.72, 7.43, 6.71], [1.2, 5.23, 3.65], [8.2, 9.93, 2.54], [9.73, 3.48, 9.29], [8.87, 6.81, 9.33], [5.55, 8.42, 6.8], [9.59, 8.32, 1.55], [8.75, 1.77, 2.64], [0.6, 2.7, 3.08], [5.11, 7.84, 4.61], [1.84, 5.33, 5.99], [9.29, 3.43, 6.94], [4.23, 4.84, 5.93], [8.0, 5.25, 7.53], [2.64, 3.12, 6.57], [6.58, 3.13, 3.34], [0.67, 3.43, 5.3], [8.72, 3.0, 4.58], [0.97, 5.48, 9.76], [1.25, 8.22, 3.39], [1.78, 3.37, 8.85], [2.95, 5.25, 8.08], [4.85, 10.24, 5.23], [9.65, 6.52, 3.13], [5.91, 2.61, 0.04], [3.58, 5.36, 1.99], [10.11, 4.58, 1.58], [7.97, 6.17, 1.37], [2.47, 1.08, 5.36], [1.4, 6.58, 1.71], [3.64, 7.04, 6.36], [3.59, 9.56, 7.22], [10.23, 2.09, 0.78], [4.32, 7.4, 8.6], [0.57, 1.78, 7.0], [2.91, 6.81, 10.31], [3.67, 2.32, 10.01], [0.1, 5.58, 7.61], [9.31, 9.74, 6.62], [5.97, 4.73, 1.63]], "Ti": [[1.98, 3.67, 1.19], [1.99, 9.17, 1.28], [7.16, 2.71, 8.37], [8.0, 3.44, 1.15], [4.33, 4.55, 9.99], [6.67, 3.8, 5.8], [5.95, 6.68, 0.0], [0.64, 7.43, 5.64], [1.02, 9.81, 8.06], [7.51, 0.59, 10.29], [6.98, 0.96, 4.47], [4.56, 0.39, 0.95], [2.94, 3.6, 3.99], [10.29, 0.8, 4.77]]}}, "density": {"method": "The volume that VASP's r²SCAN gave after the learned potential's quench.", "known_error": "Against 31 measured amorphous metals it was 3% high on average, and its root-mean-square error in a change was 9%.", "g_per_cm3": 7.87}}